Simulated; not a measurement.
{"formula": "TlMgSbI6", "space_group": "P312", "property": "Mössbauer parameters", "of": {"nucleus": "121Sb"}, "method": {"name": "r²SCAN+rVV10", "program": "dft", "known_error": "In our tests its isomer shifts missed 16 measured ones by 0.5 mm/s on average, and its quadrupole couplings missed 83 measured ones of various elements, three of them Sb's, by 10% in the median."}, "notes": ["The parameters are for atoms at rest. Velocities are for the γ ray of 37.13 keV. The coupling is eQVzz, for the ground level's tabulated quadrupole moment Q of −543 mb (Stone, IAEA, INDC(NDS)-0833, 2021).", "The isomer shift is against InSb, from the density at the nucleus by a straight line that is fitted to the measured shifts of 16 sites. In our tests that line put InSb itself at +0.47 mm/s, and not at zero. How well it ranks similar crystals hasn't been tested.", "Spin–orbit coupling is left out, which can move the gradients at and beside Tl, Sb and I. In our tests it moved some heavy elements' by next to nothing, and Bi's in Bi₂Se₃ by over half.", "The remaining notes are on the crystal's structure and ground state.", "Without spin–orbit coupling, the gap in r²SCAN+rVV10 of a halide of Tl or Pb is typically about 10% too narrow.", "With spin–orbit coupling a gap in r²SCAN+rVV10 is usually too narrow, so it needn't be nearer the real one than the gap without."], "structure": {"cell": {"a": 7.609, "c": 7.414}, "sites": [["Tl", "1a", 0, 0, 0], ["Mg", "1d", "1/3", "2/3", 0.5], ["Sb", "1f", "2/3", "1/3", 0.5], ["I", "6l", 0.0106, 0.3714, 0.733]], "relaxed_in": "r²SCAN+rVV10", "starting_structure": "a calculated one from the Alexandria database"}, "values": {"sites": {"Sb": {"isomer_shift_mm_per_s": -8.51, "quadrupole_coupling_mm_per_s": 0.14, "Vzz_1e21_V_per_m2": -0.32, "asymmetry": 0, "Vzz_axis": "along c"}}}, "ground_state": {"method": "r²SCAN+rVV10", "program": "dft", "energy_above_hull_meV_per_atom": 42, "magnetic_order": "none"}, "notes_on_the_results": {"notes": ["By Löwdin's projections, Sb's valence shell holds 1.98 s and 2.41 p electrons, of which the p orbital along the axis of Vzz holds 0.80 electrons, and the two across it 0.80 each on average. These counts move charge from anions to cations, so they compare only between sites with like neighbours, and to about 0.03 electron. In our tests an imbalance of under 0.2 electron followed the gradient poorly. In a few test crystals an s electron was worth about −19 mm/s of shift, and a p electron +1."]}, "run_times": {"this_property": ["r²SCAN+rVV10 single point with electric field gradients (9 atoms, 5×5×5 k-mesh): 36 s on 4 vCPUs (Intel Xeon).", "r²SCAN+rVV10 single point (9 atoms, 5×5×5 k-mesh): 33 s on 4 vCPUs (Intel Xeon).", "Together these used 4.6 vCPU-minutes."]}}